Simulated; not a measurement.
{"formula": "La2O2Te", "space_group": "I4/mmm", "property": "point defect", "of": {"defect": "Cl on O's site"}, "method": {"name": "HSE06 supercell at one k-point, with the atoms held where r²SCAN left them after a search in PBEsol, and corrected for its size", "program": "VASP 6.6.1, with our DFT code for the band gap and the permittivities, and pydefect 0.10.1 for the correction", "known_error": "Twenty donors' levels were 0.13 eV from measured ones on average, but the eight deeper than 0.1 eV were 0.3 off and the worst 1.2."}, "notes": ["Charges from +1 to −1 were calculated, in a supercell of 60 atoms whose images lie 11.7 Å apart. There, at one mean-value k-point, away from Γ, VASP relaxed seven defect structures with PBEsol, and then, with r²SCAN, the best at each charge that the defect held. A relaxation stops, often at its first step in the second functional, once it is predicted to gain under 4 meV more in the first or 8 meV in the second, and that gain is counted. One that runs out of steps may have up to 50 meV left. The size correction (after Kumagai and Oba) uses a static permittivity of 16 to 24 by axis.", "Only the nearest neighbours are listed, so longer bonds may be left out.", "The remaining notes are on the crystal's structure and ground state.", "The gap in r²SCAN is typically 20 to 30% too narrow, by our tests.", "With spin–orbit coupling a gap in r²SCAN is usually too narrow, so it needn't be nearer the real one than the gap without."], "caution": "Some of these results are doubtful; see the notes after them.", "structure": {"cell": {"a": 4.131, "c": 13.159}, "sites": [["La", "4e", 0, 0, 0.3409], ["O", "4d", 0, 0.5, 0.25], ["Te", "2a", 0, 0, 0]], "relaxed_in": "r²SCAN", "starting_structure": "a measured one from the Crystallography Open Database"}, "values": {"host_band_gap_eV": 2.78, "stable_charges": null, "transition_levels": [{"charges": "+1/0", "above_valence_band_eV": null, "below_conduction_band_eV": null}]}, "ground_state": {"method": "r²SCAN", "program": "our DFT code", "energy_above_hull_meV_per_atom": 0, "magnetic_order": "none"}, "notes_on_the_results": {"notes": ["VASP then ran HSE06 on two of the defect's structures and on the perfect cell, with the atoms held. Those are the states that were stable in r²SCAN or might become so, and the hybrid hasn't tested any other charge. The valence-band top is the perfect cell's highest level, moved by r²SCAN's step from its k-point to the true top, and the gap of 2.8 eV is HSE06's by our DFT code. These values leave out spin–orbit coupling, which narrows the ground state's gap by 0.19 eV.", "The study in r²SCAN has these doubts. At a charge of 0 the electron settles on La, whose empty 4f levels r²SCAN puts too low, so that charge's energy and levels aren't settled. The hybrid ran only on its structures, so a level beside a charge of 0 isn't settled here either.", "As the Fermi level rises through the gap, the defect's charge seems to go from +1 to 0. (+1/0) isn't settled: at a charge of 0, the study in r²SCAN, with self-interaction taken out, traps its electron, and the hybrid binds it less than that study does, and by under 0.6 eV if at all, on a structure from that study. It isn't known whether the defect can turn negative.", "Counting from the valence-band top, the study from r²SCAN's energies, in the same gap, has (+1/0) at 2.29 eV. That study's energy at a charge of 0 isn't plain r²SCAN's, whose self-interaction tends to spread a carrier. The trapped electron's energy is taken from its orbital, as calculated in the same structure without that carrier. Not all of that study's levels are settled.", "At a charge of +1, it has 4 La at 2.70 Å and 4 O at 2.94 Å, where O had 4 La at 2.39 Å and 4 O at 2.92 Å.", "With self-interaction taken out, the study in r²SCAN traps an electron 0.49 eV from the conduction-band bottom, at a charge of 0. Methods can differ by half an eV or more on such a carrier, even on one structure.", "Much of the conduction-band bottom lies on La, whose 4f levels r²SCAN misplaces, so the defect's levels are less sure than usual. At a charge of −1 the extra electrons spread widely from each of the search's usual starting structures that settled in PBEsol, whose conduction band lies too low. A DX centre isn't ruled out.", "These further numbers aren't settled. A state at a charge of 0 isn't counted, since a carrier is bound less than in r²SCAN with its self-interaction taken out. If it is counted, then by HSE06's own states, at +1 and 0, (+1/0) lies 0.20 eV below the conduction-band bottom.", "No starting structure put a second electron into the first one's distortion, so a state with two may lie lower than any here, which would deepen its level or add one.", "HSE06 often makes so wide a gap too narrow, by a few tenths of an eV or, in the widest, by over 2 eV, so levels may lie further from one edge or both than is given, and one just inside the true gap may be missed."]}, "run_times": {"this_property": ["Our DFT code, r²SCAN single point (5 atoms, 100 k-points): 5 s on 4 vCPUs (AMD EPYC).", "Our DFT code, HSE06 single point with band energies (5 atoms, 147 k-points, bands at 4 k-points): 54 s on 16 vCPUs (AMD EPYC).", "Our DFT code, r²SCAN single point with band energies (5 atoms, 147 k-points, bands at 4 k-points): 6 s on 4 vCPUs (AMD EPYC).", "Our DFT code, r²SCAN DFPT Γ-point phonons, permittivity and Born charges with their ground state (5 atoms, 147 k-points, further k-points of its own for the field's response): 46 s on 4 vCPUs (AMD EPYC).", "pydefect, finite-size charge corrections, 10 runs: 2 to 3 s each on 4 vCPUs, summing to 22 s.", "Its runs, timed or not, include those on the perfect crystal, and the semilocal search for the defect's structures."]}}